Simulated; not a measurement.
{"formula": "SiCl4", "space_group": "P2_1/c", "property": "refractive index and optical absorption", "method": {"name": "r²SCAN+rVV10 by independent particles, moved to HSE06's gap, without excitons, local fields, phonons or spin–orbit coupling", "program": "dft", "known_error": "In our tests on three crystals of molecules or rare-gas atoms the refractive index was 6 to 9% too high, partly because their relaxed cells are denser than the measured ones."}, "notes": ["The onsets rest on HSE06's gap, which is too narrow in such crystals, and leave out excitons, which lower a real edge and so take back much of that error, or reverse it. In our two tests, that gap lay 0.3 and 0.4 eV above the measured edge of absorption.", "The remaining notes are on the crystal's structure and ground state.", "In a crystal of molecules, the gap in r²SCAN+rVV10 was typically 35 to 45% narrower than by G₀W₀ in our tests."], "structure": {"cell": {"a": 9.422, "b": 6.268, "c": 9.489, "beta": 102.29}, "sites": [["Si", "4e", 0.2485, 0.0746, 0.3615], ["Cl", "4e", 0.075, 0.0715, 0.1941], ["Cl", "4e", 0.1969, 0.5768, 0.0319], ["Cl", "4e", 0.3065, 0.1206, 0.9159], ["Cl", "4e", 0.4166, 0.5775, 0.8034]], "relaxed_in": "r²SCAN+rVV10", "starting_structure": "a calculated one from the Materials Project"}, "values": {"refractive_index_at_long_wavelengths": 1.66, "electronic_permittivity": 2.76, "refractive_index_at_589_nm": 1.68, "birefringence_at_long_wavelengths": 0.002, "birefringence_at_589_nm": 0.002, "abbe_number": 52, "onset_of_direct_absorption_at_1_per_μm_eV": 7.48, "onset_above_band_gap_eV": 0.4, "onset_of_direct_absorption_at_10_per_μm_eV": 7.67, "direct_absorption_at_589_nm_per_μm": 0, "efficiency_of_an_ideal_solar_cell_0.5_μm_thick_by_direct_absorption_percent": 0.0}, "ground_state": {"method": "r²SCAN+rVV10", "program": "dft", "energy_above_hull_meV_per_atom": 0, "magnetic_order": "none"}, "notes_on_the_results": {"notes": ["Every transition is moved up by 0.88 eV, which makes the least direct gap 7.17 eV, as in HSE06. The band gap in HSE06 is 7.09 eV, and without phonons nothing is absorbed between the two.", "The transition across r²SCAN+rVV10's least direct gap, at Γ, is weak: its Kane energy 2|p|²/m is 0.03 eV, as a mean over polarisations. That is summed over the 3 transitions within about 0.03 eV of the lowest. The first transition at that point whose mean Kane energy is 1 eV or more lies 0.35 eV higher.", "Direct absorption that is under 1 per μm, but can still matter in a thick piece, begins at the least direct gap of 7.17 eV.", "The polarisations' onsets lie close together: their spread, from where one reaches 1 per μm to where all do, is 0.02 eV.", "Up to 14 eV, the mean ε₂, smoothed by 0.1 eV, has peaks of 4.5 at 8.9 eV, 3.5 at 10.1 eV, 5.9 at 11.0 eV and 6.7 at 12.1 eV."]}, "run_times": {"this_property": ["HSE06 single point with band energies (20 atoms, 12 k-points, bands at 7 k-points): 20 s on 16 vCPUs (AMD EPYC).", "r²SCAN+rVV10 single point with independent-particle optics (20 atoms, 32 k-points, 16-point k-mesh for the optics, 170 bands, k·p interpolation between the k-points): 30 s on 16 vCPUs (AMD EPYC).", "r²SCAN+rVV10 single point with independent-particle optics (20 atoms, 32 k-points, 1 k-point for the optics, 61 empty bands): 18 s on 16 vCPUs (AMD EPYC).", "Together these used 18 vCPU-minutes."]}}